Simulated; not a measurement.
{"formula": "NaBiO2", "space_group": "C2/c", "property": "large polarons", "method": {"name": "r²SCAN, by Fröhlich's model and Feynman's solution of it, from the band masses, the Born charges and the vibrations at Γ", "program": "dft", "known_error": "In our tests on six simple semiconductors and halides, the electrons' coupling lay within 20% of the value that follows from measurements in five (listed by Devreese, arXiv:cond-mat/0004497) and was half of it in CuCl (whose measured phonon we took from memory), and holes, edges of d or f bands and compounds of Pb, Bi or Po weren't tested."}, "notes": ["Spin–orbit coupling is left out. Where an edge is made of the levels of Bi, other than s levels, it can change that carrier's mass severalfold, and the other values change with the mass.", "Masses are in electron masses, at the polar phonons' energy from each band edge, and α is the Fröhlich coupling. The model leaves out short-range forces, which can trap a carrier whatever its α.", "Here k is in the reciprocal vectors of the cell that is given.", "The remaining notes are on the crystal's structure and ground state.", "The gap in r²SCAN is typically 20 to 30% too narrow, by our tests."], "structure": {"cell": {"a": 7.374, "b": 7.223, "c": 5.883, "beta": 127.64}, "sites": [["Na", "4e", 0, 0.1275, 0.25], ["Bi", "4e", 0, 0.6182, 0.25], ["O", "8f", 0.2114, 0.4237, 0.249]], "relaxed_in": "r²SCAN", "starting_structure": "a measured one from the Crystallography Open Database"}, "values": {"electron_frohlich_coupling": 1.61, "electron_polaron_binding_meV": 84, "electron_polaron_mass_m_e": 0.56, "hole_frohlich_coupling": 2.39, "hole_polaron_binding_meV": 124, "hole_polaron_mass_m_e": 1.5, "mean_longitudinal_polar_phonon_meV": 51}, "ground_state": {"method": "r²SCAN", "program": "dft", "energy_above_hull_meV_per_atom": 0, "magnetic_order": "none"}, "notes_on_the_results": {"notes": ["ε∞ is 4.76 and ε₀ is 17.8, and 1/ε∞ − 1/ε₀, as a mean over directions, is 0.147. The longitudinal polar modes that screen most lie between 20 and 72 meV. One mean stands for them only roughly.", "Electrons, at the zone-boundary point k = (0, 1, 0): the conductivity mass is 0.40, and α uses ⟨√m⟩² = 0.43. Summed over the polar modes, α is 1.61, and with a mean phonon of 51 meV the length √(ħ/2mω) is 13.2 Å. The polaron is bound by 84.5 meV, and its mass is 0.56. By direction and band, the masses run from about 0.27 to 0.82 or more, so one mass stands for them only roughly.", "Holes, at the zone-boundary point k = (0, 1, 0): the conductivity mass is 0.81, and α uses ⟨√m⟩² = 0.94. Summed over the polar modes, α is 2.39, and with a mean phonon of 50 meV the length √(ħ/2mω) is 9.0 Å. The polaron is bound by 124 meV, and its mass is 1.5. With the band's anisotropy, the coupling is taken to add to the polaron's mass as α = 2.88 would in a round band. By direction and band, the masses run from about 0.41 to 2.7 or more, so one mass stands for them only roughly."]}, "run_times": {"this_property": ["r²SCAN DFPT Γ-point phonons, permittivity and Born charges with their ground state (8 atoms, 120 k-points, further k-points of its own for the field's response): 30 s on 16 vCPUs (AMD EPYC).", "r²SCAN single point with band energies (8 atoms, 75 k-points, bands at 105 k-points): 14 s on 4 vCPUs (AMD EPYC).", "Together these used 8.9 vCPU-minutes."]}}